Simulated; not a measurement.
{"material": "AlN with Gd on 33.3% of the cation sites, as a (0001) film at -3% biaxial strain", "series": ["AlN with 16 X on cation sites, in a cell of 48 formula units, as a film at -3% strain: the element X changes", "AlN with n Gd on cation sites, in a cell of 48 formula units, as a film at -3% strain: the number n changes", "AlN with 16 Gd on cation sites, in a cell of 48 formula units, as a film: the strain changes"], "method": "Plane-wave PAW DFT in our DFT code, with static nuclei, in a neutral periodic cell of 48 formula units, Al32Gd16N48. Structures were searched with the learned potential PET-MAD, which also proposed the steps, and relaxed on r²SCAN+rVV10's forces at the k-point (¼, ¼, ¼). Values in r²SCAN, PBEsol and LDA are each relaxed again in that functional, on its own lattice, and HSE06's are single points on the r²SCAN+rVV10 structures. Energies, gaps and charges are taken on four k-points that include Γ, after a search for lower electronic states, which also tries spin in the main method, and in the others if the gap is narrow. A gap is between the last filled and the first empty level there, a defect's included. The smooth cutoff is centred at 570 eV, or 510 eV in HSE06. The film is a bulk cell with no surfaces, whose plane is held at this strain from the same composition's stress-free wurtzite phase (positive is tensile). Its height is free. The cations are in one fixed quasi-random arrangement. The 4f shell of Gd is held in the core. Coordinations are Hoppe's effective ones, with their weighted bond lengths. The layered structure is the wurtzite's own cell, relaxed with each column's mean buckling held at zero, so it needn't be a minimum. Two cells' levels are lined up by the mean electrostatic potential at their N atoms. There is no vibrational, surface or interface energy.", "known_errors": ["The checks against measurements give mean differences, for r²SCAN+rVV10 unless another method is named. Our marks were set beforehand. A value's is in brackets, and changes between compositions or stresses have to be within 50% of their size, with 80% going the right way.", "The lattice constant a, against AlScN and GaScN films: 0.8% off on 13 values (mark 1%); the changes are 31% off; 9 of 9 go the right way. This met our marks.", "The ratio c/a, against AlScN, AlBN, GaScN and ZnMgO films: 0.9% off on 20 values (mark 1.5%); the changes are 33% off; 12 of 12 go the right way. This met our marks.", "The HSE06 gap, against AlScN, AlBN, AlYN and ZnMgO films: 12% off on 13 values (mark 10%); the changes are 39% off; 7 of 8 go the right way. This missed our marks.", "The dopant's share past which rock salt is lower than wurtzite, against where it first appears in films: 33% off on 4 values (mark 25%). This missed our marks. It's 49% against 35 to 40% in AlScN, 37% against 58% in ZnMgO, and 19% against 30% in AlCrN.", "Other dopants weren't checked, nor the effects of vacancies or strain.", "VASP's r²SCAN+rVV10 differs by 1% on 7 energies (of 339 meV per formula unit on average).", "In undoped crystals, on 33 energies (of 350 meV per formula unit on average), the differences from the RPA are 3% for r²SCAN+rVV10, 5% for r²SCAN, 9% for PBEsol, 6% for LDA and 4% for HSE06.", "A doped cell's stress-free phases are searched twice, the second time harder. So a lower form may remain.", "Another quasi-random arrangement of the dopants changed 36 energies between phases by 5% on average, and 27 meV per formula unit at most."], "changes": {"from": "AlN with Gd on 33.3% of the cation sites, as a (0001) film at 0% biaxial strain", "the wurtzite phase's gap, in eV": {"r²SCAN+rVV10": 0.13, "r²SCAN": 0.13, "PBEsol": 0.1, "LDA": 0.15, "HSE06": 0.1, "methods_agree_on_the_sign": "yes"}, "the wurtzite phase's last filled and first empty levels, in eV": {"HSE06": [-0.03, 0.07]}}, "phases": {"wurtzite": {"search": "PET-MAD relaxed 17 starts, of which 17 kept this phase, and r²SCAN+rVV10 refined 1.", "r²SCAN+rVV10": {"a_A": 3.249, "c_A": 5.391, "c_over_a": 1.659, "mean_u": 0.3764, "least_and_most_buckling_of_a_column_A": [0.37, 0.9], "volume_per_cation_site_A3": 24.64, "by_element": {"Al": {"coordination": 3.9, "bond_A": 1.903, "bader_charge_e": 2.48}, "Gd": {"coordination": 4.0, "bond_A": 2.241, "bader_charge_e": 1.84}, "N": {"coordination": 3.3, "bond_A": 1.944, "bader_charge_e": -2.27}}, "mean_stress_in_the_plane_GPa": -7.8}, "r²SCAN": {"a_A": 3.255, "c_A": 5.4}, "PBEsol": {"a_A": 3.254, "c_A": 5.383}, "LDA": {"a_A": 3.227, "c_A": 5.34}, "gap_eV": {"r²SCAN+rVV10": 3.08, "r²SCAN": 3.11, "PBEsol": 2.6, "LDA": 2.67, "HSE06": 3.78}}, "layered hexagonal (held flat)": {"not_found": "In r²SCAN+rVV10 it distorted past our own limit of 0.40 Å rms. It ended 0.42 Å rms from that lattice's sites. That end lies at +466.4 meV per formula unit from the wurtzite phase."}}, "r²SCAN+rVV10_structure_of_the_wurtzite_phase": {"cell_A": [[9.748, 0.0, 0.0], [0.0, 11.256, 0.0], [0.0, 0.0, 10.782]], "fractional_positions": {"Al": "0.9981 0.0166 0.9897; 0.1674 0.2416 0.9981; 0.9972 0.1560 0.2382; 0.9949 0.0149 0.5009; 0.1483 0.2588 0.5023; 0.9917 0.1702 0.7452; 0.1592 0.4122 0.7500; 0.9916 0.6753 0.2732; 0.1598 0.9330 0.2670; 0.9888 0.4989 0.5199; 0.9878 0.6678 0.7451; 0.1538 0.9189 0.7495; 0.3323 0.1719 0.2613; 0.5083 0.4076 0.2535; 0.5209 0.2528 0.4789; 0.3282 0.4911 0.0113; 0.4959 0.7432 0.9908; 0.5195 0.9261 0.2604; 0.5225 0.7505 0.5046; 0.5113 0.9070 0.7342; 0.8272 0.2435 0.9781; 0.6784 0.1573 0.2624; 0.6856 0.9950 0.4957; 0.8363 0.2490 0.5061; 0.6749 0.1579 0.7276; 0.8305 0.4125 0.7391; 0.6476 0.4992 0.9897; 0.8473 0.9221 0.2604; 0.6854 0.5031 0.5082; 0.8337 0.7525 0.5114; 0.6718 0.6685 0.7358; 0.8409 0.9226 0.7381", "Gd": "0.1517 0.4043 0.2532; 0.9844 0.4850 0.9847; 0.1260 0.7607 0.0219; 0.1647 0.7601 0.4954; 0.3367 0.9839 0.0166; 0.5137 0.2546 0.0203; 0.3532 0.0134 0.4852; 0.3282 0.1600 0.7444; 0.5157 0.4064 0.7505; 0.3457 0.6739 0.2318; 0.3447 0.4879 0.4955; 0.3365 0.6757 0.7693; 0.6668 0.9981 0.9973; 0.8203 0.4081 0.2599; 0.8061 0.7545 0.9897; 0.6685 0.6754 0.2575", "N": "0.0032 0.9988 0.1795; 0.1649 0.2186 0.1751; 0.9925 0.1738 0.4277; 0.1365 0.4181 0.4575; 0.9996 0.0104 0.6811; 0.1385 0.2575 0.6791; 0.9991 0.1771 0.9288; 0.1843 0.3995 0.9358; 0.9872 0.5298 0.1895; 0.1489 0.7680 0.2408; 0.9750 0.6540 0.4489; 0.1487 0.9491 0.4356; 0.9960 0.4995 0.7039; 0.1405 0.7585 0.7075; 0.9774 0.6619 0.9150; 0.1469 0.9355 0.9247; 0.3430 0.0033 0.2391; 0.5106 0.2389 0.2295; 0.3267 0.2140 0.4354; 0.5489 0.4127 0.4257; 0.3315 0.9669 0.6929; 0.5196 0.2279 0.6531; 0.3293 0.1665 0.9509; 0.4846 0.4300 0.9499; 0.3471 0.4736 0.1920; 0.5169 0.7938 0.1546; 0.3667 0.6780 0.4414; 0.5411 0.9019 0.4313; 0.3171 0.4904 0.6995; 0.5239 0.7532 0.6744; 0.3252 0.6603 0.9907; 0.5035 0.8869 0.9054; 0.6825 0.0015 0.2135; 0.8319 0.2267 0.1646; 0.6828 0.1605 0.4391; 0.8376 0.4115 0.4701; 0.6741 0.9953 0.6772; 0.8331 0.2475 0.6834; 0.6753 0.1695 0.9023; 0.7892 0.4008 0.9184; 0.6451 0.4949 0.1653; 0.8557 0.7675 0.1986; 0.6800 0.6644 0.4626; 0.8479 0.9158 0.4442; 0.6901 0.5119 0.6795; 0.8333 0.7573 0.6915; 0.6304 0.6487 0.9125; 0.8546 0.9338 0.9141"}}, "run_times": ["one phase's search with PET-MAD, and its r²SCAN+rVV10 relaxations in our DFT code (96 atoms): 196 s on 4 vCPUs (AMD EPYC).", "one phase's search with PET-MAD, and its r²SCAN+rVV10 relaxations in our DFT code (96 atoms): 197 s on 8 vCPUs (AMD EPYC).", "one phase's r²SCAN+rVV10 relaxations in our DFT code as a clamped film, with starts and steps from PET-MAD (96 atoms): 138 s on 8 vCPUs (AMD EPYC).", "one route's r²SCAN+rVV10 relaxations and elastic bands in our DFT code, with starts and steps from PET-MAD (96 atoms): 3,442 s on 8 vCPUs (AMD EPYC).", "r²SCAN+rVV10 single points in our DFT code, with a search for lower electronic states and Bader charges (96 atoms): 1,072 s on 8 vCPUs (Intel Xeon).", "the phases, bands and saddle relaxed again in r²SCAN, in our DFT code, with steps from PET-MAD (96 atoms): 1,562 s on 8 vCPUs (Intel Xeon).", "r²SCAN single points in our DFT code, with a search for lower electronic states (96 atoms): 460 s on 8 vCPUs (Intel Xeon).", "the phases, bands and saddle relaxed again in PBEsol, in our DFT code, with steps from PET-MAD (96 atoms): 1,445 s on 8 vCPUs (Intel Xeon).", "PBEsol single points in our DFT code, with a search for lower electronic states (96 atoms): 184 s on 8 vCPUs (Intel Xeon).", "the phases, bands and saddle relaxed again in LDA, in our DFT code, with steps from PET-MAD (96 atoms): 1,410 s on 8 vCPUs (Intel Xeon).", "LDA single points in our DFT code, with a search for lower electronic states (96 atoms): 338 s on 8 vCPUs (Intel Xeon).", "HSE06 single points in our DFT code, with a search for lower electronic states (96 atoms): 1,991 s on 16 vCPUs (Intel Xeon)."]}